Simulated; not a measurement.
{"formula": "BiB3O6", "space_group": "P2_1/c", "property": "point defect", "of": {"defect": "interstitial O"}, "method": {"name": "r²SCAN supercell at one k-point, searched from several starting structures in PBEsol, corrected for its size, and set against HSE06's band edges", "program": "VASP 6.6.1, with our DFT code for the band edges and the permittivity, and pydefect 0.10.1 for the correction"}, "notes": ["Charges from +2 to −2 were calculated, in a supercell of 120 atoms whose images lie 8.5 Å apart. There, at one mean-value k-point, away from Γ, VASP relaxed 17 defect structures with PBEsol, and then, with r²SCAN, the best at each charge that the defect held. A relaxation stops, often at its first step in the second functional, once it is predicted to gain under 4 meV more in the first or 8 meV in the second, and that gain is counted. One that runs out of steps may have up to 50 meV left. The size correction (after Kumagai and Oba) uses a static permittivity of 11 to 26 by axis.", "Each charge's spin was chosen at a k-point that splits degenerate levels, and in PBEsol unless another came close there, so a higher one may be the true one. Only its likeliest places were calculated, so a lower one may have been missed. Only the nearest neighbours are listed, so longer bonds may be left out. In such a compound of Bi, HSE06's gap may be too wide as well as too narrow, and the levels' depths err with it. The edges' error also passes into the formation energies of charged states, and of those with a shallow or localised carrier.", "The remaining notes are on the crystal's structure and ground state.", "With spin–orbit coupling a gap in r²SCAN is usually too narrow, so it needn't be nearer the real one than the gap without."], "caution": "Some of these results are doubtful; see the notes after them.", "values": {"host_band_gap_eV": 4.93, "stable_charges": [1, 0, -2], "further_charges_may_be_stable": true, "transition_levels": [{"charges": "+1/0", "above_valence_band_eV": 0.98, "below_conduction_band_eV": 3.95}, {"charges": "0/-2", "above_valence_band_eV": 2.92, "below_conduction_band_eV": 2.02}], "formation_energy_with_fermi_level_at_valence_band_top_eV": {"+1": 1.96, "0": 2.94, "-1": 6.12, "-2": 8.78}, "formation_energy_with_fermi_level_in_mid_gap_eV": 2.94, "growth_for_these_energies": {"favours_the_defect": "most", "chemical_potentials_from_elements_at_0_K_eV": {"O": -1.1}, "in_equilibrium_with": ["O₂ gas at 1000 K and 1 bar"]}, "opposite_growth": {"chemical_potentials_from_elements_at_0_K_eV": {"O": -2.63}, "in_equilibrium_with": ["elemental Bi", "solid B₂O₃ from the Materials Project"], "adds_to_formation_energy_eV": 1.53}, "unpaired_electrons": {"+1": 1, "0": 0, "-2": 0}, "capture_of_a_carrier": {"charge_before": -2, "captures": "hole", "zero_phonon_line_eV": 2.65, "relaxation_energy_eV": 1.27, "mean_phonon_energy_meV": 54, "huang_rhys_factor": 23.6, "classical_barrier_to_nonradiative_capture_eV": 0.37, "emission_peak_if_radiative_eV": 1.38, "emission_width_at_300_K_eV": 0.7}}, "structure": {"cell": {"a": 4.263, "b": 11.713, "c": 7.278, "beta": 91.02}, "sites": [["Bi", "4e", 0.1609, 0.1149, 0.3695], ["B", "4e", 0.2, 0.0926, 0.8687], ["B", "4e", 0.3105, 0.6253, 0.4348], ["B", "4e", 0.319, 0.6614, 0.7941], ["O", "4e", 0.1481, 0.6266, 0.6173], ["O", "4e", 0.1929, 0.5296, 0.3215], ["O", "4e", 0.2117, 0.7223, 0.3246], ["O", "4e", 0.2288, 0.5795, 0.9389], ["O", "4e", 0.3441, 0.1581, 0.7258], ["O", "4e", 0.3559, 0.1162, 0.0411]], "relaxed_in": "r²SCAN", "starting_structure": "a calculated one from the Materials Project"}, "ground_state": {"method": "r²SCAN", "program": "our DFT code", "energy_above_hull_meV_per_atom": 0, "magnetic_order": "none"}, "notes_on_the_results": {"notes": ["Aligned by the mean electrostatic potential, HSE06's valence-band top lies 0.72 eV below r²SCAN's, and its conduction-band bottom 0.23 eV above r²SCAN's, whose gap is 3.98 eV with the supercell's settings. These values leave out spin–orbit coupling, which narrows the ground state's gap by 0.54 eV. Unless it is said below, a deep level stays put while those edges move, so its depth changes by that edge's shift.", "The level (0/−2) takes more than one electron at once (negative U), and there the charge −1 lies 0.27 eV higher.", "At a charge of −2, it has 2 Bi at 2.05 to 2.10 Å, 3 B at 2.34 to 2.50 Å and 5 O at 2.35 to 2.49 Å, and one O atom has moved 0.8 Å away from it. At a charge of 0, it has 1 O at 1.44 Å. At a charge of +1, with one unpaired electron and 58% of the atoms' spin on two O, it has 1 O at 1.36 Å. At a charge of +2, it has 1 O at 1.36 Å.", "From its element at 0 K, whatever else that would form, it costs 1.10 eV less.", "At a charge of −2 the defect can capture a hole from the valence-band top, which frees 2.65 eV. The atoms then move, by 4.6 amu^½ Å in mass-weighted distance, and give 1.27 eV to phonons, so the emission peaks at 1.38 eV. Of that relaxation, 0.33 eV is the correction for the cell's size, mostly for the ions' polarisation beyond it. The motion and its forces are only those within the cell. By the forces that set off that motion, the phonons' mean energy is 54 meV, and so the Huang–Rhys factor is 24. That makes the band 0.62 eV wide at half its height in the cold, and 0.70 eV at 300 K. The two states' parabolas cross 0.37 eV up, which is the classical barrier to capture without light. Any error in HSE06's gap passes into these energies. This capture is at the level (−1/−2), 2.65 eV above the valence-band top and 2.28 eV below the conduction-band bottom. That isn't among the levels above, since the state at a charge of −1 misses being stable by 0.27 eV where it comes nearest. In that state, with one unpaired electron and 65% of the atoms' spin on one O, it has 5 O at 2.07 to 2.47 Å, 2 Bi at 2.18 to 2.23 Å and 2 B at 2.38 to 2.43 Å. Stiff modes rule the phonons' mean energy, so the Huang–Rhys factor is a lower bound. The hole is taken from its band's edge, though by this method it first traps itself in this crystal, by 0.61 eV, which would lower the zero-phonon line by as much. In our tests in GaN, this method's emission peaks were 0.15 to 0.9 eV too low.", "At a charge of +2, but for the move of the valence-band top to HSE06's, holes are bound hardly more deeply than in the perfect crystal, if at all, and may lie on the host. So that charge isn't counted. Whether a charge more positive than +1 is stable isn't known, since that turns on an energy that this method can't give.", "These numbers aren't settled, and are only for information. With the Fermi level at the valence-band top, the formation energy came out at 1.53 eV at a charge of +2. Counted from the valence-band top, the runs put the level (+2/+1) at 0.43 eV.", "O₂ is taken as no richer than at 1000 K and 1 bar, and all else is at 0 K. With the Fermi level less than 0.55 eV below the conduction-band bottom its energy is below zero, so it would form until it had pushed the Fermi level back.", "Another form of this crystal is 4 meV per atom lower, so this one may be unstable to a distortion that this supercell can't hold.", "The remaining notes are on the crystal's structure and ground state.", "Without spin–orbit coupling, a wide gap in r²SCAN of an oxide of Bi is typically within about 10% of the measured edge of absorption."], "on_the_method": {"known_error": "This sort of defect wasn't checked systematically, but donors' levels deeper than 0.1 eV were 0.4 eV from measured ones on average, and anion vacancies' 0.6 eV; formation energies were 0.5 eV off for Schottky and Frenkel pairs, nearly all in halides, and a like calculation of neutral oxygen vacancies was 0.8 eV off."}}, "run_times": {"this_property": ["Our DFT code, r²SCAN single point (40 atoms, 24 k-points): 19 s on 4 vCPUs (AMD EPYC).", "Our DFT code, HSE06 single point with band energies (40 atoms, 20 k-points, bands at 4 k-points): 2.9 min on 16 vCPUs (AMD EPYC).", "Our DFT code, r²SCAN single point with band energies (40 atoms, 56 k-points, bands at 4 k-points): 15 s on 16 vCPUs (AMD EPYC).", "Our DFT code, r²SCAN DFPT Γ-point phonons, permittivity and Born charges with their ground state (40 atoms, 24 k-points, further k-points of its own for the field's response): 87 s on 16 vCPUs (AMD EPYC).", "pydefect, finite-size charge corrections, 19 runs: 2 to 3 s each on 4 vCPUs, summing to 49 s.", "Its runs, timed or not, include those on the perfect crystal, and any on an element, but not those behind its hull of competing phases."]}}